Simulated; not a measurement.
{"formula": "La3AsS6", "space_group": "Cmc2_1", "property": "band gap under pressure", "method": {"name": "r²SCAN+rVV10, from cells of slightly less and more volume with the shape and atoms relaxed, at 0 K", "program": "dft", "known_error": "In our tests of r²SCAN on nine mostly stiff crystals without moments, the gap's dE/d ln V was on average 1.0 eV from the measured one and its dE/dP 7 meV per GPa, though a soft crystal's error per GPa can be many times that."}, "notes": ["The remaining notes are on the crystal's structure and ground state.", "The gap in r²SCAN+rVV10 is typically 20 to 30% too narrow, by our tests."], "caution": "Some of these results are doubtful; see the notes after them.", "values": {"gap_slope_with_pressure_meV_per_GPa": -58.7, "gap_slope_with_log_volume_eV": 2.7, "least_direct_gap_slope_with_log_volume_eV": null, "hydrostatic_bulk_modulus_GPa": 46.1}, "structure": {"cell": {"a": 11.015, "b": 13.647, "c": 7.196}, "sites": [["La", "4a", 0, 0.103, 0], ["La", "8b", 0.1879, 0.3976, 0.0655], ["As", "4a", 0, 0.3217, 0.6349], ["S", "4a", 0, 0.2792, 0.2089], ["S", "4a", 0, 0.4722, 0.7977], ["S", "8b", 0.1586, 0.2445, 0.7728], ["S", "8b", 0.1621, 0.0202, 0.2825]], "relaxed_in": "r²SCAN+rVV10", "starting_structure": "a calculated one from the Alexandria database"}, "ground_state": {"method": "r²SCAN+rVV10", "program": "dft", "energy_above_hull_meV_per_atom": 69, "band_gap_eV": 2.08, "magnetic_order": "none"}, "notes_on_the_results": {"notes": ["With 2% less and more volume (steps of 0.02 in ln V), and the shape and atoms relaxed, the pressure changes by +0.94 and −0.91 GPa, which is a bulk modulus of 46.1 GPa. Each 1% of volume changes a by 0.25%, b by 0.29% and c by 0.47%.", "The r²SCAN+rVV10 gap changes by −51 meV when squeezed and by +57 meV when stretched, so dE/d ln V is 2.70 eV and dE/dP is −58.7 meV per GPa.", "The least direct gap changes by −68 meV when squeezed and by +49 meV when stretched. Those make no single slope. The squeezed side alone gives a dE/d ln V of 3.39 eV and the stretched side 2.46, and neither counts as a result."]}, "run_times": {"this_property": ["r²SCAN+rVV10 relaxation in a fixed cell, 8 runs (20 atoms, 90 k-points): from 34 s (3 steps) to 71 s (6 steps) on 16 vCPUs (AMD EPYC), summing to 6.6 min.", "r²SCAN+rVV10 single point with band energies, 3 runs (20 atoms, bands at 35 k-points): from 19 s (16 k-points) to 22 s (24 k-points) on 16 vCPUs (AMD EPYC), summing to 61 s.", "Together these used 2.0 vCPU-hours."]}}